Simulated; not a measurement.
{"formula": "MnWO4", "space_group": "P2/c", "property": "quasiparticle band gap", "method": {"name": "G₀W₀ from r²SCAN, without phonons or spin–orbit coupling, but for the values that name the coupling", "program": "VASP 6.6.1", "known_error": "In our tests on 16 magnetic insulators of 3d metals, G₀W₀ from r²SCAN missed the measured gap, mostly an optical one, by 0.35 eV on average and by 1.1 at worst, and was usually too narrow."}, "notes": ["The d orbitals of Mn are filled as in the ground state, but neither r²SCAN nor G₀W₀ has a U.", "Whether the gap is direct is judged in the zone of the magnetic cell, which is twice as large as the crystal's primitive cell and folds its bands.", "Excitations within a partly filled d shell can absorb light far below this gap.", "VASP gives the quasiparticle levels, in the ground state's magnetic order, and our own scripts extrapolate them in k-points and basis and interpolate them between k-points.", "The remaining notes are on the crystal's structure and ground state.", "r²SCAN+U can choose the wrong magnetic order, or give one to a crystal that really has none."], "structure": {"cell": {"a": 4.824, "b": 5.772, "c": 5, "beta": 91.1}, "sites": [["Mn", "2e", 0, 0.1816, 0.25], ["W", "2f", 0.5, 0.6799, 0.25], ["O", "4g", 0.2483, 0.1263, 0.6048], ["O", "4g", 0.2898, 0.3969, 0.0578]], "relaxed_in": "r²SCAN+U (U = 1.7 eV on Mn and 3 eV on W)", "starting_structure": "a measured one from the Crystallography Open Database"}, "values": {"band_gap_eV": 3.16, "gap_type": "indirect, but nearly direct", "least_direct_gap_eV": 3.26, "numerical_error_eV": 0.17, "band_gap_with_spin_orbit_eV": 3.13, "band_gap_in_r²SCAN_eV": 2.04, "quasiparticle_weight_at_valence_top": 0.7, "quasiparticle_weight_at_conduction_bottom": 0.75}, "ground_state": {"method": "r²SCAN+U", "program": "our DFT code", "energy_above_hull_meV_per_atom": 0, "band_gap_eV": 2.58, "band_gap_with_spin_orbit_eV": 2.55, "magnetic_order": "antiferromagnetic"}, "notes_on_the_results": {"notes": ["By their charge within the atoms' spheres, at the nearest k-points that were calculated, the states at the top are 56% Mn d and 26% O p, and those at the bottom 64% W d and 11% O p. In these runs r²SCAN's own gap is 2.04 eV. The electrons' permittivity ε∞, in the RPA on r²SCAN's orbitals, is 5.3 on the finest mesh. The quasiparticles' weights Z are 0.70 at the top and 0.75 at the bottom.", "Convergence: meshes of 8 and 12 k-points, with the screening and the empty bands cut off at 100 eV, put the two edge states 3.33 eV apart. Extrapolating the mesh changes that by −0.01 eV, and extrapolating the basis by −0.16 eV. These steps are numerical, and only their sum is G₀W₀'s gap. The basis's effect was found on a coarse mesh, in the chemical cell with parallel spins, with cutoffs of up to 390 eV, and carried to these states by a fit on their orbitals. The gap's numerical error is about ±0.17 eV, mostly from the basis.", "With spin–orbit coupling and the spins along c, the gap is 3.13 eV. The shifts are those of like states in self-consistent r²SCAN+U, at the edges' k-points and others near them in energy. That run has a U of 4 eV, starts from the collinear filling of the d orbitals, and tries no other."]}, "run_times": {"this_property": ["Our DFT code, r²SCAN+U single point with band energies (24 atoms, 150 k-points, bands at 4 k-points, spin-polarised): 16 s on 16 vCPUs (AMD EPYC)."]}}